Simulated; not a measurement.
{"formula": "C10H14BrN3O2", "space_group": "Cc", "property": "band gap", "method": {"name": "HSE06, without phonons or spin–orbit coupling, but for the values that name the coupling", "program": "dft", "known_error": ""}, "notes": ["Coordinates of k are in the reciprocal axes of the conventional cell."], "values": {"band_gap_eV": 3.56, "gap_type": "indirect", "valence_top_at": "zone-boundary point k = (0, 1, 0)", "conduction_bottom_at": "zone-boundary point k = (0.5, 0.5, 0)", "least_direct_gap_eV": 3.61, "least_direct_gap_at": "zone-boundary point k = (0, 1, 0)", "band_gap_with_spin_orbit_eV": 3.56}, "structure": {"cell": {"a": 9.477, "b": 15.88, "c": 8.057, "beta": 108.61}, "sites": [["C", "4a", 0, 0.0003, 0], ["C", "4a", 0.004, 0.0881, 0.4954], ["C", "4a", 0.0653, 0.4957, 0.1953], ["C", "4a", 0.2841, 0.4944, 0.0933], ["C", "4a", 0.3474, 0.0772, 0.7991], ["C", "4a", 0.3535, 0.0104, 0.2911], ["C", "4a", 0.3916, 0.4584, 0.5478], ["C", "4a", 0.3967, 0.3682, 0.0394], ["C", "4a", 0.4535, 0.1234, 0.754], ["C", "4a", 0.4635, 0.0482, 0.2386], ["H", "4a", 0.0825, 0.0377, 0.9659], ["H", "4a", 0.0895, 0.1214, 0.4596], ["H", "4a", 0.1559, 0.2626, 0.7179], ["H", "4a", 0.1749, 0.4019, 0.6354], ["H", "4a", 0.1953, 0.2612, 0.5395], ["H", "4a", 0.211, 0.2152, 0.2687], ["H", "4a", 0.2073, 0.3779, 0.1199], ["H", "4a", 0.2638, 0.1092, 0.8414], ["H", "4a", 0.2746, 0.0499, 0.3274], ["H", "4a", 0.3635, 0.2236, 0.4152], ["H", "4a", 0.3879, 0.3903, 0.5514], ["H", "4a", 0.3888, 0.3003, 0.0397], ["H", "4a", 0.4542, 0.1917, 0.7584], ["H", "4a", 0.472, 0.1161, 0.2309], ["O", "4a", 0.1582, 0.2961, 0.6177], ["O", "4a", 0.2599, 0.2069, 0.3943], ["N", "4a", 0.0611, 0.4119, 0.2032], ["N", "4a", 0.1766, 0.4672, 0.6425], ["N", "4a", 0.2906, 0.4094, 0.0864], ["Br", "4a", 0.0991, 0.2206, 0.9699]], "relaxed_in": "r²SCAN+rVV10", "starting_structure": "a measured one from the Crystallography Open Database"}, "ground_state": {"method": "r²SCAN+rVV10", "program": "dft", "energy_above_hull_meV_per_atom": 155, "band_gap_eV": 2.85, "magnetic_order": "none"}, "notes_on_the_results": {"notes": ["Spin–orbit coupling doesn't change the gap in r²SCAN on this structure, and so is taken not to change HSE06's.", "The remaining notes are on the crystal's structure and ground state.", "Its volume ends 5% smaller than in the measured structure from which it began. The calculation leaves out thermal and zero-point expansion."]}, "run_times": {"this_property": ["HSE06 single point with band energies (60 atoms, 3×3×3 k-mesh, bands at 5 k-points): 56 s on 32 vCPUs (Intel Xeon).", "r²SCAN single point, 2 runs (60 atoms): 8 s (3×3×3 k-mesh) and 17 s (80 k-points) on 16 vCPUs (AMD EPYC).", "r²SCAN single point with band energies, 2 runs (60 atoms, 3×3×3 k-mesh): 26 s (bands at 48 k-points) and 37 s (bands at 20 k-points) on 16 vCPUs.", "r²SCAN+SOC single point with band energies (60 atoms, 3×3×3 k-mesh, with a search for the band edges over many further k-points): 1.9 min on 16 vCPUs (AMD EPYC).", "Together these used 85 vCPU-minutes.", "Of these, the runs added for a study of the band edges with spin–orbit coupling (methods run: r²SCAN, r²SCAN+SOC) used 55 vCPU-minutes.", "A calculation may also rest on runs that weren't added for it."]}}